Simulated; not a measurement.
{"formula": "EuRu(PO4)2", "space_group": "C2/m", "property": "orbital make-up of the electronic states", "method": {"name": "r²SCAN, with Löwdin's projections of the states", "program": "our DFT code", "known_error": "In our tests on 61 crystals, our DFT code and VASP agreed within 0.05 eV on a centre and 1 point on a share nine times in ten, but another choice of orbitals often changes a share by 10 to 60% of itself, and typically moves a centre by 0.1 eV, or by 0.3 for an early metal's d and 0.7 for a metal's p."}, "notes": ["Our DFT code projects the states on free atoms' orbitals, made orthogonal by Löwdin's method, and our own script averages over energy, so counts and shares are approximate.", "A shell's centre is the mean energy of the middle 80% of its filled states, over all its element's atoms, and its marks are the means around their 10% and 90% points. Its count includes its share of the bonds, so a formally empty shell has one too.", "What a shell has below the lowest energy that is counted, as in the 2s bands of N, O and F, is left out, so its count can be short.", "Energies are from the Fermi level, and states are counted down to −12 eV. A shell may have gaps between its marks, so its centre is a mean and needn't be a level. Weight in a distant band can pull a mark far out, and the centre too.", "Densities of states are of both spins, and are converged to about 5%, except beside narrow peaks and in dips. Those at the Fermi level are averaged over about 0.1 eV, so beside a steep edge they take in its tail.", "The rest of the states lies in shells that aren't named, such as most elements' outer s, or in no orbital, as between the atoms. Most metals' empty p shells aren't projected on, so their neighbours' counts and shares take in part of that weight.", "The d shell of Eu is wide enough to take in part of the neighbours' states, so its weight in the filled states and at the Fermi level can be too high.", "These states are calculated without spin–orbit coupling, which would split Eu 4f.", "The remaining notes are on the crystal's structure and ground state.", "r²SCAN can make the volume of a compound of divalent Eu 5% too small. It also binds trivalent Eu too weakly, by about 0.6 eV for each Eu atom beyond its usual error, in our test against measurement.", "r²SCAN can give a metal moments that are too large, or that the real one lacks, and can choose the wrong order."], "caution": "The crystal's structure or ground state is in some doubt; see the notes after the results.", "values": {"filled_shells": {"Eu 5d": {"electrons_per_atom": 0.8, "centre_eV": -5.46, "lower_mark_eV": -8.4, "upper_mark_eV": -3.2}, "Eu 4f": {"electrons_per_atom": 6.6, "centre_eV": -0.71, "lower_mark_eV": -1.1, "upper_mark_eV": -0.3}, "Ru 4d": {"electrons_per_atom": 6.0, "centre_eV": -3.3, "lower_mark_eV": -8.3, "upper_mark_eV": -0.6}, "P 3p": {"electrons_per_atom": 1.0, "centre_eV": -7.26, "lower_mark_eV": -8.6, "upper_mark_eV": -4.4}, "O 2p": {"electrons_per_atom": 5.0, "centre_eV": -5.09, "lower_mark_eV": -8.6, "upper_mark_eV": -2.8}}, "states_at_the_fermi_level_per_eV_per_atom": 0.67, "mean_states_per_eV_per_atom_in_ranges_from_the_fermi_level": {"−1.5 to 0 eV": 0.58, "−0.3 to 0 eV": 0.28, "0 to 0.3 eV": 0.27, "0 to 1.5 eV": 0.11}, "shares_at_the_fermi_level_percent": {"Eu 4f": 61, "Ru 4d": 27, "O 2p": 10, "the rest": 2}, "states_at_the_fermi_level_per_eV_per_atom_of_its_element": {"Eu 5d": 0.016, "Eu 4f": 4.86, "Ru 4d": 2.16, "P 3p": 0.015, "O 2p": 0.1}}, "structure": {"cell": {"a": 7.911, "b": 5.251, "c": 7.205, "beta": 93.65}, "sites": [["Eu", "2a", 0, 0, 0], ["Ru", "2c", 0, 0, 0.5], ["P", "4i", 0.3686, 0, 0.7196], ["O", "4i", 0.2456, 0, 0.5473], ["O", "4i", 0.2956, 0, 0.9093], ["O", "8j", 0.0195, 0.2564, 0.2893]], "relaxed_in": "r²SCAN", "starting_structure": "a calculated one from the Open Quantum Materials Database"}, "ground_state": {"method": "r²SCAN", "program": "our DFT code", "energy_above_hull_meV_per_atom": 12, "magnetic_order": "antiferromagnetic", "kind_of_order_is_decided_in_this_method": false}, "notes_on_the_results": {"notes": ["Within 1.5 eV of the Fermi level the density of states, per eV and atom and averaged over about 0.1 eV, is highest (1.06) at −0.60 eV. It stays above half of that from −1.23 to −0.43 eV. Within 1.5 eV of the Fermi level it is lowest (0.000) at +1.20 eV.", "The remaining notes are on the crystal's structure and ground state.", "Its Eu has a moment of about 6 μB, which marks it as trivalent, or nearly so. The real trivalent ion has no moment in its ground state, since its orbital moment, which is left out here, cancels its spin. r²SCAN also puts its one empty majority-spin 4f level at or just above the Fermi level, which closes any real gap or makes it far too narrow.", "The magnetic order is undecided, since the lowest states are too close to rank with confidence.", "The ground state's Fermi level lies about 0.1 eV below a gap of about 0.3 eV, with 2 holes between them for every 24 atoms. r²SCAN puts europium's filled 4f states too high, which often closes a gap. In that functional the crystal's electrons nearly fill whole bands, so the real one may well be a semiconductor.", "The ground state leaves out spin–orbit coupling, which is strong on Ru, and can change or remove the moments, and with them the order and any gap."]}, "run_times": {"this_property": ["Our DFT code, r²SCAN single point with density of states (24 atoms, 192 k-points, 1,125-point k-mesh for the density of states, spin-polarised): 2.6 min on 16 vCPUs (AMD EPYC)."]}}